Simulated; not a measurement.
{"step": "SiH3Cl* → SiH3* + Cl*", "covered_by": "F*, 21 in the cell, or 16.9 a nm²", "face": "tetragonal MoSi₂(112)", "about": "Part of a network of reactions for the thermal atomic layer deposition of MoSi2 on itself. The slab was cut from the crystal at rev-vdW-DF2's lattice (a = 3.215, c = 7.867 Å), and is 8.3 Å thick, with its lowest 57% of atoms held and Si outermost. In rev-vdW-DF2 it had the lowest surface energy of 19 endings of 9 low-index faces that aren't polar, each in its smallest cell, at chemical potentials midway between those of the film's equilibria with its two neighbouring solids. In rev-vdW-DF2's tests of this slab with Cl, CO and an adatom, a finer k-mesh than the energies' moved an energy of adsorption by up to 0.02 eV (1.8%), a wider cell (where the site was the same) by 0.03 eV (2.3%), and more held layers by 0.09 eV (7.4%), where the percentages are of those energies' mean size. Its outer atoms shift off their symmetric places, in patterns that lie within 0.02 eV a cell of one another. The film is taken to be this form of the crystal, though it may grow in another, or be amorphous.", "method": "Plane-wave PAW DFT in our DFT code. rev-vdW-DF2 made the structures and vibrations, from starts that learned potentials proposed, and r²SCAN+rVV10, optB88-vdW and RPBE are single points on those structures. optB88-vdW is close kin to rev-vdW-DF2, so their agreement shows little. RPBE has no dispersion, so it binds large fragments too weakly, to the slab and to each other. A star marks what is adsorbed. Energies are electronic, with no zero-point energy unless they say so. PET-MAD ran with D3 dispersion. The slab is Mo24Si60, with its lowest 48 atoms held, in a cell of 1.24 nm² by 27.5 Å, with a dipole correction. Its k-mesh is 2×2 shifted for structures and 3×3 for energies, which are extrapolated from a Gaussian smearing of 0.2 eV. Each energy had a search for lower electronic states. rev-vdW-DF2's also tested for a magnet, and the other methods have spin only where it found one. In a bond or a structure the slab's atoms are marked (s) and the layer's (l), and z is from the slab's highest atom under the layer alone. Atoms count as bonded within 1.22 times the sum of their covalent radii plus 0.1 Å, and hollows of different stacking aren't told apart. Wavenumbers are with the slab held still, so by the reduced mass the stretch of a bond to one of its atoms is too low, by up to about half where that atom is much the lighter. The layer is held still too, so the stretch of a heavy atom's bond to one of its light atoms can be several times too low. The layer's copies are spectators, and whatever the equation names is added to them. Every structure has that same count, which stay whole on the slab but are arranged anew, and its energy is taken against the layer alone, as its own search arranged it, which needn't be the lowest way. What is added can squeeze the spectators into the rest of a small cell, which can cost more than on a wide face at this coverage. Only a metal atom that is added, bare or in a complex, may bond to spectators, and not if one of its ligands is their like. Any other bond to one counts as another species, and so as another step. Whether such a layer would form, or last at a process's temperature, isn't tested here. Each reactant and product is at its lowest found, in a cell of its own with the whole layer. But SiH3Cl* was sought by landing the free molecule, so a lower form may lie behind a barrier. A path may pass through such a form, and the values still count from the given one.", "the_layer_alone_in_rev-vdW-DF2": {"copies_by_their_bonds": {"F to 1 Si": 11, "F to 2 Si": 6, "F to 1 Mo and 1 Si": 4}, "it_rebuilds_the_face": "It moves atoms of the slab by up to about 1.4 Å."}, "search": "The learned potential PET-MAD began 18 scans and 40 guesses with the bonds half made, tried tops in 112 further arrangements of the spectators, and refined the lowest. DFT tried 2 of its lowest paths, and a lower one may exist. Moves between sites, of the spectators too, are taken to be faster than the step.", "known_errors": ["Against 15 barriers of small molecules on Ru, Rh, Ir and NiAl, derived from measurements (three are those of functionals that match molecular beams, one of them RPBE), the mean absolute error was 0.41 eV (46% of the mean size) in rev-vdW-DF2, 0.50 (55%) in r²SCAN+rVV10, 0.35 (39%) in optB88-vdW and 0.16 (18%) in RPBE. On average rev-vdW-DF2 put the 7 from the gas 0.56 eV (77%) too low, the 5 splittings on the surface 0.29 eV (31%) too low and the 3 recombinations 0.28 eV (22%) too high. In rev-vdW-DF2, 29 differences between them of over 0.2 eV (0.87 on average) were 58% off, and 86% had the right sign. So rev-vdW-DF2 missed our pass mark (0.2 eV and 25%, with differences under 50% off and 85% right in sign). RPBE met it. Trends between faces are barely tested. No measured case had a halogen, a precursor or a large ligand, or was on Mo or a silicide.", "That check is of clean faces. Among spectators only two values were checked, water's binding among O on Ru and CO's barrier to burning among O on Rh (with 0.44 of a layer, against the measured 0.5), and the mean absolute error was 0.18 eV (20% of the mean size) in rev-vdW-DF2, 0.33 (37%) in r²SCAN+rVV10, 0.18 (21%) in optB88-vdW and 0.27 (30%) in RPBE. These are too few for a pass.", "A lower arrangement may exist. A fragment that is no step's reactant has seldom had such a start.", "Of 161 random states and tops on covered faces, a search twice as long from another seed found one lower by over 0.1 eV for 29 (18%), by 1.12 eV at most, and only a higher one for 25. It found one for 1 of the 2 that had none.", "In 14 random cases with no spin in the narrower cells, VASP's r²SCAN+rVV10 gave the saddles' heights over their two ends within 0.008 eV of this program's on average (1.0% of their mean size), and 0.04 eV at worst."], "outcome": "The top is a saddle that was converged on DFT's forces, with a negative curvature along its mode. DFT relaxations from its two sides gave the structures before and after it. Those could stop at 0.05 eV/Å, so either may be a shelf and no true minimum.", "top_above_the_reactants_eV": {"covered": {"rev-vdW-DF2": 2.89, "r²SCAN+rVV10": 2.8, "optB88-vdW": 2.87, "RPBE": 3.78, "range": "0.98 eV, 32% of their mean size (0.09 eV without RPBE)"}, "clean": {"rev-vdW-DF2": 0.34, "r²SCAN+rVV10": 0.41, "optB88-vdW": 0.41, "RPBE": 0.52}}, "top_above_the_free_molecule_eV": {"covered": {"rev-vdW-DF2": 2.58, "r²SCAN+rVV10": 2.44, "optB88-vdW": 2.43, "RPBE": 3.93, "range": "1.50 eV, 53% of their mean size (0.15 eV without RPBE)", "signs": "agree"}, "clean": {"rev-vdW-DF2": 0.0, "r²SCAN+rVV10": 0.06, "optB88-vdW": 0.01, "RPBE": 0.66}}, "top_above_the_products_eV": {"covered": {"rev-vdW-DF2": 1.54, "r²SCAN+rVV10": 1.69, "optB88-vdW": 1.65, "RPBE": 1.53, "range": "0.16 eV, 10% of their mean size (0.15 eV without RPBE)"}, "clean": {"rev-vdW-DF2": 1.53, "r²SCAN+rVV10": 1.73, "optB88-vdW": 1.6, "RPBE": 1.74}}, "reaction_energy_eV": {"covered": {"rev-vdW-DF2": 1.35, "r²SCAN+rVV10": 1.11, "optB88-vdW": 1.22, "RPBE": 2.25, "range": "1.14 eV, 77% of their mean size (0.24 eV without RPBE)", "signs": "agree"}, "clean": {"rev-vdW-DF2": -1.19, "r²SCAN+rVV10": -1.32, "optB88-vdW": -1.19, "RPBE": -1.22}}, "rise_of_the_top_from_the_clean_face_eV": {"rev-vdW-DF2": 2.57, "r²SCAN+rVV10": 2.38, "optB88-vdW": 2.42, "RPBE": 3.27, "range": "0.89 eV, 33% of their mean size (0.19 eV without RPBE)", "signs": "agree"}, "rates": {"about": "By transition-state theory, at kT/h over the highest in free energy of the top and the two sides, with no tunnelling, diffusion or count of equivalent paths. Where two fragments meet, a constant is per site, and is to be multiplied by both coverages. The adsorbate's atoms vibrate harmonically on a rigid slab, with imaginary modes and those under 50 cm⁻¹ raised to that, which understates the entropy of what is loosely bound. They leave out the layer's own vibrations and the entropy of its arrangements.", "°C": [200, 300, 400], "forward": {"rev-vdW-DF2_zero_point_change_to_the_top_eV": -0.02, "rev-vdW-DF2_prefactor_over_the_top_at_300_°C_per_s": "1.3e+11", "log10_rate_constant_per_s": {"rev-vdW-DF2": [-19.5, -14.1, -10.4], "r²SCAN+rVV10": [-18.5, -13.3, -9.7], "optB88-vdW": [-19.2, -13.9, -10.2], "RPBE": [-28.9, -21.9, -17.0], "range": [10.4, 8.6, 7.3], "range_without_RPBE": [1.0, 0.8, 0.7]}}, "backward": {"rev-vdW-DF2_zero_point_change_to_the_top_eV": -0.03, "rev-vdW-DF2_prefactor_over_the_top_at_300_°C_per_s": "7.8e+12", "log10_rate_constant_per_s": {"rev-vdW-DF2": [-3.3, -0.4, 1.6], "r²SCAN+rVV10": [-4.9, -1.8, 0.4], "optB88-vdW": [-4.5, -1.4, 0.8], "RPBE": [-3.1, -0.3, 1.7], "range": [1.8, 1.5, 1.3], "range_without_RPBE": [1.6, 1.4, 1.2]}}, "from_the_gas": {"about": "Of an ideal gas that is trapped at every collision, and then either leaves or takes this step, on 15 sites a nm². It assumes a free way to where the path begins, which may be a ready hole in the layer, so the real chance may be orders of magnitude lower.", "collisions_per_site_and_s_at_10_Pa": [9900.0, 9000.0, 8300.0], "log10_chance_per_collision_if_the_way_in_is_free": {"rev-vdW-DF2": [-31.6, -26.7, -23.1], "r²SCAN+rVV10": [-30.2, -25.5, -22.1], "optB88-vdW": [-30.1, -25.4, -22.1], "RPBE": [-46.1, -38.6, -33.3], "range": [16.0, 13.2, 11.2], "range_without_RPBE": [1.5, 1.3, 1.0]}}}, "in_rev-vdW-DF2": {"apart": {"SiH3Cl*": "it lies clear of the slab", "Cl*": "Cl to 1 Si", "SiH3*": "Si to 1 Si"}, "along_the_path": {"before": {"eV_against_the_top_on_the_structures_mesh": -1.55, "parting_Si1–Cl5_Å": 2.13, "bonded": "Cl to 1 Si"}, "top": {"eV_against_the_top_on_the_structures_mesh": 0.0, "parting_Si1–Cl5_Å": 2.88, "bonded": "Cl to 1 Si"}, "after": {"eV_against_the_top_on_the_structures_mesh": -0.91, "parting_Si1–Cl5_Å": 3.28, "bonded": "Si to 1 Si; Cl to 1 Si"}}, "at_the_top": {"bonds_to_the_slab_Å": {"Cl5–Si(s)": [2.11]}, "own_bonds_Å": {"Si1–H2": 1.48, "Si1–H3": 1.48, "Si1–H4": 1.47}, "bader_charge_e": -0.26, "bader_charges_e": {"Si1": 2.22, "H2": -0.61, "H3": -0.61, "H4": -0.6, "Cl5": -0.66}, "work_function_eV": {"the_layer_alone": 6.63, "with_it": 5.9}, "moment_of_the_cell_μB": 0.69, "wavenumbers_cm-1": "149i 91 104 138 144 261 315 360 457 703 918 940 2204 2252 2290", "to_the_nearest_spectators_Å": ["H4–F(l) 2.31", "H4–F(l) 2.40", "H2–F(l) 2.74"], "structure_Å": "Si1 0.00 0.00 1.94; H2 -1.40 0.35 2.24; H3 1.02 0.55 2.86; H4 0.21 -1.43 1.64; Cl5 0.15 2.83 1.45; Si(s) 0.20 3.03 -0.65; F(l) -1.06 -3.35 1.54; F(l) 0.80 -3.04 -0.03; F(l) -3.70 -0.82 1.32"}}, "notes": ["The top's structure and vibrations were found without spin. Its single point has spin, which lowers it by 0.03 eV in rev-vdW-DF2.", "In RPBE the reactant lies above the free molecule at this structure, so barriers and rates from that state mean little there."], "notes_on_the_results": {"doubts": ["SiH3Cl*, with the layer, moves an atom of the slab by about 1.36 Å, so it doesn't simply lie on the face as that was cut.", "Cl*, with the layer, moves an atom of the slab by about 1.18 Å, so it doesn't simply lie on the face as that was cut.", "SiH3*, with the layer, moves an atom of the slab by about 1.49 Å, so it doesn't simply lie on the face as that was cut.", "The top, with the layer, moves an atom of the slab by about 1.64 Å, so it doesn't simply lie on the face as that was cut."]}, "run_times": ["a search for a fragment's layers with the learned potential PET-MAD (113 atoms): 2,383 s on 16 vCPUs (AMD EPYC).", "anneals by molecular dynamics, and relaxations with a learned potential, and not DFT (105 atoms): 128 s on one shared H100.", "relaxations with a learned potential, and not DFT (105 atoms): 2 s on one shared H100.", "rev-vdW-DF2 relaxation of a slab in our DFT code, 5 runs (105 atoms): 60 to 168 s each on 16 vCPUs (AMD EPYC, Intel Xeon).", "rev-vdW-DF2 single point on a slab in our DFT code, with a search for lower electronic states, 4 runs (105 to 110 atoms): 61 to 602 s each on 16 vCPUs (AMD EPYC, Intel Xeon).", "a search for a fragment's poses with the learned potential PET-MAD (89 atoms): 198 s on 16 vCPUs (AMD EPYC).", "a search for a step's saddles with the learned potential PET-MAD, 2 runs (89 to 110 atoms): 928 to 2,140 s each on 16 vCPUs (AMD EPYC).", "a search for a fragment's poses among spectators with the learned potential PET-MAD (110 atoms): 1,354 s on 16 vCPUs (Intel Xeon).", "rev-vdW-DF2 search for a saddle and its ends in our DFT code, with the learned potential PET-MAD choosing the steps (110 atoms): 600 s on 16 vCPUs (AMD EPYC).", "r²SCAN+rVV10 single point on a slab in our DFT code, with a search for lower electronic states (105 atoms): 158 s on 16 vCPUs (AMD EPYC).", "optB88-vdW single point on a slab in our DFT code, with a search for lower electronic states (105 atoms): 97 s on 16 vCPUs (Intel Xeon).", "RPBE single point on a slab in our DFT code, with a search for lower electronic states (105 atoms): 61 s on 16 vCPUs (Intel Xeon).", "r²SCAN+rVV10 single point on a slab in our DFT code, with a search for lower electronic states (110 atoms): 535 s on 32 vCPUs (AMD EPYC).", "optB88-vdW single point on a slab in our DFT code, with a search for lower electronic states (110 atoms): 229 s on 32 vCPUs (AMD EPYC).", "RPBE single point on a slab in our DFT code, with a search for lower electronic states (110 atoms): 325 s on 32 vCPUs (Intel Xeon).", "rev-vdW-DF2 force constants of an adsorbate by finite differences in our DFT code (110 atoms): 851 s on 16 vCPUs (Intel Xeon)."]}